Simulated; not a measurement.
{"formula": "BaAu2Zn2", "space_group": "P4/nmm", "property": "relaxed structure and formation energy", "method": {"name": "r²SCAN", "program": "dft", "known_error": "On alloys and other crystals with few anions or none in our tests, it missed measured formation enthalpies by 0.05 eV per atom and volumes by 1.5% on average. Its competing phases and elements may have used any of our builds. Put on one zero, their energies agreed within 0.13 meV per atom in nine of ten, but about one magnetic run in fifty ended in another state."}, "notes": ["A learned potential took the relaxation's first steps, and DFT finished it. No distortion of lower symmetry was looked for, except any that an order of spins or orbitals brings, so the crystal may be unstable against one.", "The values with spin–orbit coupling rest on a further run, with no atom moved. All the others leave it out.", "The hull is built from a list of measured and predicted phases of these elements, in the same method. Most of those were relaxed by a learned potential and then loosely by DFT, which in a few left the potential's cell as it was.", "In our tests the cohesive energies of 22 transition metals missed by 0.4 eV per atom on average, and a compound carries its elements' errors in proportion.", "The states at the Fermi level are averaged over about 0.1 eV.", "A label such as Au1 counts that element's sites, in the structure's order.", "The formation energy is relative to bcc Ba, fcc Au and hcp Zn.", "Our list of phases has no other structure of this formula, so none was compared."], "values": {"formation_energy_eV_per_atom": -0.543, "energy_above_hull_meV_per_atom": 14, "cohesive_energy_eV_per_atom": 2.91, "band_gap_eV": 0.0, "states_at_fermi_level_per_eV_per_atom": 0.39, "unenhanced_sommerfeld_coefficient_mJ_per_K2_per_mol_of_atoms": 0.93, "density_g_per_cm3": 9.69, "volume_Å3_per_atom": 22.68, "magnetic_order": "none", "formation_energy_with_spin_orbit_eV_per_atom": -0.551, "band_gap_with_spin_orbit_eV": 0.0, "states_at_fermi_level_with_spin_orbit_per_eV_per_atom": 0.39, "dimensions_of_bonding": 3, "is_polar": false, "nearest_neighbours_Å": {"Au–Zn": 2.65, "Ba–Au": 3.42}, "neighbours": {"Ba": "9 Au (4 at 3.42, 4 at 3.62 and 1 at 3.75 Å) and 9 Zn (4 at 3.49, 4 at 3.60 and 1 at 3.63 Å)", "Au1": "4 Zn at 2.65 Å, 4 Au at 3.36 Å and 4 Ba at 3.42 Å", "Au2": "5 Zn (1 at 2.65 and 4 at 2.66 Å) and 5 Ba (4 at 3.62 and 1 at 3.75 Å)", "Zn1": "4 Au at 2.66 Å, 4 Zn at 3.36 Å and 4 Ba at 3.49 Å", "Zn2": "5 Au at 2.65 Å and 5 Ba (4 at 3.60 and 1 at 3.63 Å)"}, "lowest_mixture_of_other_formulas": [{"formula": "BaAu2Zn3", "space_group": "Cmcm", "share_of_atoms": 0.8, "formation_energy_eV_per_atom": -0.493, "structure_is_from": "our own calculations"}, {"formula": "BaAu2", "space_group": "P6/mmm", "share_of_atoms": 0.2, "formation_energy_eV_per_atom": -0.816, "structure_is_from": "the Materials Project"}], "energy_above_that_mixture_meV_per_atom": 14}, "structure": {"origin_choice": 2, "cell": {"a": 4.755, "c": 10.03}, "sites": [["Ba", "2c", 0.25, 0.25, 0.2456], ["Au", "2a", 0.75, 0.25, 0], ["Au", "2c", 0.25, 0.25, 0.6193], ["Zn", "2b", 0.75, 0.25, 0.5], ["Zn", "2c", 0.25, 0.25, 0.8834]], "relaxed_in": "r²SCAN", "before_relaxation": {"source": "a calculated one from the Open Quantum Materials Database", "space_group": "P4/nmm", "origin_choice": 2, "cell": {"a": 4.794, "c": 10.198}, "sites": [["Ba", "2c", 0.25, 0.25, 0.2457], ["Au", "2a", 0.75, 0.25, 0], ["Au", "2c", 0.25, 0.25, 0.6207], ["Zn", "2b", 0.75, 0.25, 0.5], ["Zn", "2c", 0.25, 0.25, 0.8814]]}}, "notes_on_the_results": {"notes": ["The relaxed crystal is itself among the listed phases, one from OQMD.", "No lower state came from starting with parallel spins."]}, "run_times": {"relaxation_and_ground_state": ["The learned potential PET-MAD, first guess at the structure, which DFT may not use (10 atoms): 13 s on 4 vCPUs (Intel Xeon).", "r²SCAN single point, 5 runs (10 atoms): from 8 s (144 k-points, light settings) to 18 s (144 k-points, spin-polarised, light settings) on 4 vCPUs (AMD EPYC), summing to 69 s.", "r²SCAN relaxation (10 atoms, 192 k-points, 5 steps): 10 s on 16 vCPUs (AMD EPYC).", "r²SCAN single point with band energies (10 atoms, 192 k-points, bands at 121 k-points): 14 s on 16 vCPUs (AMD EPYC).", "r²SCAN single point with density of states (10 atoms, 72 k-points, 576-point k-mesh for the density of states): 26 s on 4 vCPUs (AMD EPYC).", "r²SCAN+SOC single point with density of states (10 atoms, 72 k-points, 576-point k-mesh for the density of states): 21 s on 16 vCPUs (AMD EPYC).", "Together these used 19 vCPU-minutes."]}}